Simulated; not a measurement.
{"formula": "Th3PN6", "space_group": "Cmc2_1", "property": "magnetic ground state among collinear orders", "method": {"name": "r²SCAN", "program": "dft", "known_error": "On metals with no moment on V to Ni or in an f shell in our tests, it told rightly whether a magnet has a net moment or is an antiferromagnet in 4 of 7, gave moments to 7 of 18 that have no magnetic order, and made weak magnets' moments several times too large. Its competing phases and elements may have used any of our builds. Put on one zero, their energies agreed within 0.13 meV per atom in nine of ten, but about one magnetic run in fifty ended in another state."}, "notes": ["The moments are spins alone, and a site's is that within a sphere whose radius is about 0.4 of its atom's shortest bond.", "A label such as N1 counts that element's sites, in the structure's order.", "The values with spin–orbit coupling rest on a further run, with no atom moved and the spins started along c. All the others leave it out."], "caution": "Some of these results are doubtful; see the notes after them.", "values": {"magnetic_order": "ferromagnetic", "kind_of_order_is_decided_in_this_method": false, "net_moment_μB_per_formula_unit": 0.66, "magnetisation_T": 0.051, "site_moments_μB": {"N1": 0.07, "N2": 0.07, "N3": 0.07, "N4": 0.11}, "spin_polarisation_at_fermi_level_percent": -40, "with_spin_orbit": {"net_spin_moment_μB_per_formula_unit": 0.0}, "without_it_on_the_same_k_points": {"net_spin_moment_μB_per_formula_unit": 0.41}, "list_of_orders": [{"order": "parallel spins", "energy_meV_per_magnetic_atom": 0}, {"order": "no moments", "energy_meV_per_magnetic_atom": 0.5}]}, "structure": {"cell": {"a": 9.3, "b": 11.759, "c": 5.537}, "sites": [["Th", "4a", 0, 0.1054, 0], ["Th", "8b", 0.1957, 0.3921, 0.0267], ["P", "4a", 0, 0.3077, 0.5731], ["N", "4a", 0, 0.2906, 0.2766], ["N", "4a", 0, 0.441, 0.6717], ["N", "8b", 0.1414, 0.2463, 0.7038], ["N", "8b", 0.1586, 0.0072, 0.2699]], "relaxed_in": "r²SCAN", "starting_structure": "a calculated one from the Alexandria database"}, "ground_state": {"method": "r²SCAN", "program": "dft", "energy_above_hull_meV_per_atom": 119}, "notes_on_the_results": {"notes": ["By their coarse meshes of k-points, the list's energies can be several meV off.", "The polarisation is averaged over about 0.1 eV, and is negative since it favours the minority spin.", "The magnetic order is undecided, since the lowest states are too close to rank with confidence. One of them has no moments, and the values are for another. DFT often gives a metal weak moments that the real one lacks, so this one's may not be real.", "This is the lowest state found from ten collinear starts. The list's distances and energies, per N, are from rougher runs with fewer k-points, on the structure relaxed from parallel spins. With the full k-points, and relaxed only where that promised a gain, the best other state lies 0.5 meV per N higher.", "It isn't a half-metal: the majority spin has a gap of 2.84 eV, but the Fermi level lies 0.18 eV below it.", "Its states at the Fermi level have no value with spin–orbit coupling, since the ground state and the further runs with it and without it don't all have the same net moment, which may or may not be the coupling's doing.", "The moments vanish in a run with spin–orbit coupling, so the magnetic order that is given may exist only without it."]}}